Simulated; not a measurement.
{"material": "BeO with Mg on 8.33% of the cation sites, stress-free", "wanted": "its permittivity, stiffness and piezoelectric constants", "series": ["Wurtzites with 4 Mg on cation sites, in a cell of 48 formula units, stress-free: the host changes", "BeO with n Mg on cation sites, in a cell of 48 formula units, stress-free: the number n changes"], "method": "Plane-wave PAW DFT in our DFT code, at 0 K, in a neutral periodic cell of 48 formula units, Be44Mg4O48, with a smooth cutoff centred at 570 eV (510 in HSE06). Structures were searched with the learned potential PET-MAD, and relaxed on the forces of r²SCAN+rVV10. The cations are in one fixed quasi-random arrangement. The cell's a and c are relaxed, and it keeps its hexagonal shape. Values in r²SCAN, PBEsol, LDA and HSE06 are each relaxed again in that functional, on its own lattice. Gaps are between the last filled and the first empty level on four k-points that include Γ, after a search for lower electronic states. Optical permittivities and Born charges are by perturbation theory, on k-points that our DFT code refines. The ions' harmonic response, the stiffness and the Berry phases are by finite differences on the k-point (¼, ¼, ¼), and in HSE06 on those four points.", "definitions": "Permittivities are relative and at fixed strain, stiffnesses are at fixed field, and piezoelectric constants are the proper ones. All are those of one domain, with no part from moving walls, hopping defects or a change of phase. Axis 3 is c, from a cation to the anion that it bonds along c, and the tensors are averaged about it. d33f = e33/C33 and e31f = e31 − e33·C13/C33 are a clamped film's, kt² = e33²/(e33² + ε₀·ε33·C33), and the sound speed is the longitudinal one at open circuit. The effective polar frequency is that at which one vibration with all the Born charges' strength would give the ions' part of the permittivity. The shifts are means along axis 3, for a field or a strain along it, and linearity is tested only there. Coordinations are Hoppe's effective ones.", "known_errors": ["Mean errors of r²SCAN+rVV10 against measurements at room temperature, with marks that were set beforehand: undoped wurtzites' stiffness, 5% on 15 values (mark 10%); undoped wurtzites' piezoelectric constants, 17% on 6 values (mark 20%); undoped wurtzites' static permittivity, 8% on 5 values (mark 15%); d33 in wurtzite alloys other than AlScN, 57% on 4 values (mark 30%), which misses; their gain in d33, 37% on 6 changes with doping (mark 50%); wurtzites' optical permittivity, 12% on 11 values (mark 10%) and 37% on 5 changes with doping (mark 50%), which misses.", "Most alloys' measured values are films' or resonators', and laboratories differ by up to about half, so that error may not all be the method's. Strained films, GaN's piezoelectric constants and hosts other than AlN, GaN and ZnO weren't checked against measurements.", "Against denser k-meshes, in three alloys, the semilocal permittivities, stiffnesses and e33 moved by 0.2% at most, and the shears' e by under 2%.", "In 8 polar cells VASP, along our DFT code's patterns of shifts, differed on average by 12.6% in the ions' part of ε33, 1.2% in e33 and 0.3% in C33.", "In 12 nitride alloys, the standard deviation between two or three quasi-random arrangements was 0 to 8% in e33, 1 to 12% in d33f and 0 to 5% in ε33."], "phases": {"wurtzite": {"static_permittivity_33": {"r²SCAN+rVV10": 7.97, "r²SCAN": 8.05, "PBEsol": 8.21, "LDA": 7.82, "HSE06": 8.0}, "static_permittivity_11": {"r²SCAN+rVV10": 6.95, "r²SCAN": 7.02, "PBEsol": 7.17, "LDA": 6.86, "HSE06": 6.98}, "optical_permittivity_33": {"r²SCAN+rVV10": 3.0, "r²SCAN": 2.99, "PBEsol": 3.18, "LDA": 3.15, "HSE06": 2.97}, "optical_permittivity_11": {"r²SCAN+rVV10": 2.94, "r²SCAN": 2.94, "PBEsol": 3.12, "LDA": 3.09, "HSE06": 2.92}, "e33_C_per_m2": {"r²SCAN+rVV10": 0.72, "r²SCAN": 0.67, "PBEsol": 0.77, "LDA": 0.87, "HSE06": 0.66}, "e31_C_per_m2": {"r²SCAN+rVV10": -0.31, "r²SCAN": -0.28, "PBEsol": -0.34, "LDA": -0.39, "HSE06": -0.28}, "e15_C_per_m2": {"r²SCAN+rVV10": -0.1, "r²SCAN": -0.08, "PBEsol": -0.12, "LDA": -0.16, "HSE06": -0.08}, "d33_pm_per_V": {"r²SCAN+rVV10": 2.2, "r²SCAN": 2.1, "PBEsol": 2.6, "LDA": 2.7, "HSE06": 2.1}, "d31_pm_per_V": {"r²SCAN+rVV10": -1.0, "r²SCAN": -0.9, "PBEsol": -1.2, "LDA": -1.3, "HSE06": -0.9}, "d15_pm_per_V": {"r²SCAN+rVV10": -0.7, "r²SCAN": -0.6, "PBEsol": -1.0, "LDA": -1.2, "HSE06": -0.6}, "d33f_pm_per_V": {"r²SCAN+rVV10": 1.73, "r²SCAN": 1.61, "PBEsol": 1.96, "LDA": 2.07, "HSE06": 1.59}, "e31f_C_per_m2": {"r²SCAN+rVV10": -0.49, "r²SCAN": -0.45, "PBEsol": -0.55, "LDA": -0.62, "HSE06": -0.45}, "thickness_coupling_kt2_percent": {"r²SCAN+rVV10": 1.7, "r²SCAN": 1.5, "PBEsol": 2.0, "LDA": 2.5, "HSE06": 1.5}, "C33_GPa": {"r²SCAN+rVV10": 418, "r²SCAN": 415, "PBEsol": 395, "LDA": 420, "HSE06": 417}, "C11_GPa": {"r²SCAN+rVV10": 412, "r²SCAN": 409, "PBEsol": 387, "LDA": 412, "HSE06": 411}, "C12_GPa": {"r²SCAN+rVV10": 132, "r²SCAN": 129, "PBEsol": 128, "LDA": 138, "HSE06": 131}, "C13_GPa": {"r²SCAN+rVV10": 105, "r²SCAN": 104, "PBEsol": 104, "LDA": 112, "HSE06": 106}, "C44_GPa": {"r²SCAN+rVV10": 133, "r²SCAN": 133, "PBEsol": 123, "LDA": 129, "HSE06": 133}, "sound_speed_along_c_km_per_s": {"r²SCAN+rVV10": 11.83, "r²SCAN": 11.8, "PBEsol": 11.54, "LDA": 11.75, "HSE06": 11.79}, "gap_eV": {"r²SCAN+rVV10": 7.74, "r²SCAN": 7.75, "PBEsol": 6.75, "LDA": 7.11, "HSE06": 8.83}, "lattice_constants_A": {"r²SCAN+rVV10": [2.741, 4.413], "r²SCAN": [2.745, 4.419], "PBEsol": [2.746, 4.42], "LDA": [2.718, 4.377], "HSE06": [2.739, 4.407]}, "what_explains_them_in_r²SCAN+rVV10": {"c_over_a": 1.61, "mean_u": 0.3799, "least_and_most_buckling_of_a_column_A": [0.39, 0.59], "volume_per_cation_site_A3": 14.35, "density_g_per_cm3": 3.042, "by_element": {"Be": {"coordination": 4.0, "bond_A": 1.652, "bader_charge_e": 1.76, "born_charge_11_33_e": [1.81, 1.87], "shift_against_O_pm_per_MV_per_cm": 0.19, "shift_against_O_pm_per_percent_of_strain": 0.36}, "Mg": {"coordination": 4.0, "bond_A": 1.881, "bader_charge_e": 1.73, "born_charge_11_33_e": [1.9, 2.02], "shift_against_O_pm_per_MV_per_cm": 0.33, "shift_against_O_pm_per_percent_of_strain": 2.76}, "O": {"coordination": 3.8, "bond_A": 1.659, "bader_charge_e": -1.75, "born_charge_11_33_e": [-1.82, -1.88]}}, "largest_shear_stress_that_the_held_shape_leaves_GPa": 0.6, "effective_polar_frequency_11_33_per_cm": [689, 638], "ions'_part_of_the_permittivity_33": {"linear": 4.97, "between fields of ±1 MV/cm": 4.97}, "with_the_ions_clamped": {"e33_C_per_m2": -0.52, "C33_GPa": 486}, "ions'_part_of_e33_C_per_m2": {"linear": 1.25, "between strains of ±0.5%": 1.24}}}}, "changes": {"from": "BeO, stress-free", "the wurtzite phase's static permittivity along c": {"r²SCAN+rVV10": 0.54, "r²SCAN": 0.55, "PBEsol": 0.55, "LDA": 0.51, "HSE06": 0.55, "methods_agree_on_the_sign": "yes"}, "the wurtzite phase's e33, in C/m²": {"r²SCAN+rVV10": 0.44, "r²SCAN": 0.44, "PBEsol": 0.4, "LDA": 0.42, "HSE06": 0.41, "methods_agree_on_the_sign": "yes"}, "the wurtzite phase's d33 with its plane clamped, in pm/V": {"r²SCAN+rVV10": 1.17, "r²SCAN": 1.14, "PBEsol": 1.18, "LDA": 1.18, "HSE06": 1.08, "methods_agree_on_the_sign": "yes"}, "the wurtzite phase's thickness coupling kt², in %": {"r²SCAN+rVV10": 1.5, "r²SCAN": 1.3, "PBEsol": 1.6, "LDA": 1.9, "HSE06": 1.3, "methods_agree_on_the_sign": "yes"}, "the wurtzite phase's C33, in GPa": {"r²SCAN+rVV10": -88, "r²SCAN": -86, "PBEsol": -80, "LDA": -86, "HSE06": -85, "methods_agree_on_the_sign": "yes"}}, "r²SCAN+rVV10_structure_of_the_wurtzite_phase": {"cell_A": [[8.222, 0.0, 0.0], [0.0, 9.494, 0.0], [0.0, 0.0, 8.825]], "fractional_positions": {"Be": "0.9994 0.0022 0.9996; 0.1652 0.2509 0.9995; 0.0008 0.1663 0.2494; 0.1567 0.4145 0.2478; 0.9933 0.9986 0.4997; 0.1593 0.2523 0.4988; 0.0000 0.1671 0.7492; 0.1614 0.4199 0.7536; 0.9985 0.5005 0.9998; 0.1647 0.7499 0.0006; 0.0035 0.6683 0.2490; 0.1586 0.9165 0.2467; 0.9928 0.4973 0.5000; 0.1585 0.7548 0.4995; 0.0007 0.6667 0.7499; 0.1632 0.9166 0.7564; 0.3321 0.0010 0.0028; 0.5001 0.2476 0.0064; 0.3302 0.1729 0.2479; 0.5088 0.4066 0.2510; 0.5070 0.2449 0.4959; 0.3315 0.1602 0.7544; 0.3316 0.5011 0.0096; 0.4947 0.7533 0.9971; 0.3282 0.6801 0.2487; 0.5020 0.9199 0.2460; 0.5067 0.7542 0.5057; 0.3262 0.6707 0.7535; 0.5003 0.9160 0.7563; 0.6684 0.0004 0.9992; 0.8342 0.2487 0.9990; 0.6702 0.1626 0.2494; 0.8360 0.4095 0.2502; 0.6750 0.9961 0.4988; 0.8337 0.2477 0.4994; 0.6681 0.1586 0.7483; 0.8391 0.4168 0.7510; 0.6686 0.4938 0.0038; 0.8400 0.7538 0.9975; 0.8396 0.9204 0.2483; 0.6793 0.4991 0.5049; 0.8350 0.7498 0.5057; 0.6726 0.6695 0.7529; 0.8357 0.9174 0.7508", "Mg": "0.3329 0.0003 0.4930; 0.4993 0.4125 0.7484; 0.3294 0.5040 0.4804; 0.6669 0.6682 0.2443", "O": "0.0004 0.0050 0.1860; 0.1641 0.2514 0.1854; 0.9983 0.1629 0.4391; 0.1391 0.4078 0.4305; 0.0002 0.0015 0.6897; 0.1675 0.2506 0.6899; 0.0002 0.1673 0.9370; 0.1658 0.4174 0.9437; 0.9965 0.5016 0.1864; 0.1639 0.7507 0.1865; 0.9980 0.6631 0.4396; 0.1412 0.9106 0.4306; 0.9994 0.4996 0.6897; 0.1628 0.7545 0.6896; 0.0010 0.6659 0.9368; 0.1647 0.9168 0.9442; 0.3303 0.0038 0.1967; 0.5015 0.2436 0.1911; 0.3309 0.1906 0.4309; 0.5255 0.4078 0.4413; 0.3301 0.9952 0.7083; 0.4995 0.2244 0.6810; 0.3329 0.1678 0.9427; 0.4968 0.4155 0.9619; 0.3333 0.5019 0.2054; 0.4802 0.7626 0.1785; 0.3336 0.6968 0.4335; 0.5248 0.9097 0.4311; 0.3118 0.5117 0.6961; 0.4995 0.7502 0.6952; 0.3307 0.6670 0.9418; 0.5008 0.9192 0.9416; 0.6700 0.9991 0.1857; 0.8362 0.2459 0.1882; 0.6711 0.1607 0.4368; 0.8341 0.4133 0.4385; 0.6693 0.9948 0.6893; 0.8322 0.2489 0.6883; 0.6665 0.1669 0.9382; 0.8343 0.4145 0.9384; 0.6713 0.4787 0.1859; 0.8551 0.7620 0.1816; 0.6688 0.6647 0.4585; 0.8345 0.9140 0.4385; 0.6878 0.5084 0.6897; 0.8373 0.7532 0.6933; 0.6676 0.6664 0.9472; 0.8345 0.9189 0.9373"}}, "run_times": ["one phase's search with PET-MAD, and its r²SCAN+rVV10 relaxations in our DFT code, 2 runs (96 atoms): 131 to 136 s each on 8 vCPUs (AMD EPYC, Intel Xeon).", "r²SCAN+rVV10 relaxations and responses to fields and strains, for 1 phase, in our DFT code (96 atoms): 490 s on 16 vCPUs (Intel Xeon).", "the phases relaxed again in r²SCAN, in our DFT code, with steps from PET-MAD (96 atoms): 63 s on 8 vCPUs (Intel Xeon).", "r²SCAN relaxations and responses to fields and strains, for 1 phase, in our DFT code (96 atoms): 444 s on 16 vCPUs (Intel Xeon).", "the phases relaxed again in PBEsol, in our DFT code, with steps from PET-MAD (96 atoms): 32 s on 8 vCPUs (AMD EPYC).", "PBEsol relaxations and responses to fields and strains, for 1 phase, in our DFT code (96 atoms): 265 s on 16 vCPUs (Intel Xeon).", "the phases relaxed again in LDA, in our DFT code, with steps from PET-MAD (96 atoms): 34 s on 8 vCPUs (AMD EPYC).", "LDA relaxations and responses to fields and strains, for 1 phase, in our DFT code (96 atoms): 184 s on 16 vCPUs (Intel Xeon).", "HSE06 relaxations and responses to fields and strains, for 1 phase, in our DFT code (96 atoms): 83 s on one H100."]}